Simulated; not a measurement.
{"formula": "Ca2Hf7O16", "space_group": "R-3", "property": "surface energy and band edges", "of": {"face": "(1 1 -2 3)", "termination": "5 O, with 3 O at 0.41 Å beneath it as cut"}, "method": {"name": "r²SCAN on a slab, with HSE06 for the band edges that are marked so", "program": "dft", "known_error": "In our tests on ten faces, ionisation energies were on average 0.4 eV off in HSE06 and 0.8 in r²SCAN, and up to 1.1 and 1.7 too low (MgO), and seven faces' affinities 0.3 and 0.4 eV off on average, and up to 0.9 and 1.2; the surface energy is untested."}, "notes": ["The cut breaks 11.7 Hf–O (2.05 to 2.27 Å) and 3.9 Ca–O (2.49 to 2.55 Å) bonds per nm², for the two new faces together.", "The slab is bare and stoichiometric. A learned potential (PET-OMat) chose its cut and starting positions, from which r²SCAN relaxed it, with its middle held. A reconstruction may have been missed.", "The values leave out spin–orbit coupling.", "The remaining notes are on the crystal's structure and ground state.", "The gap in r²SCAN is typically 20 to 30% too narrow, by our tests."], "caution": "Some of these results are doubtful; see the notes after them.", "values": {"surface_energy_J_per_m2": 1.03, "ionisation_energy_eV": 6.82, "electron_affinity_eV": 1.92, "ionisation_energy_hse06_eV": 7.52, "electron_affinity_hse06_eV": 1.55, "gap_at_face_eV": 4.91, "tensile_surface_stress_averaged_over_directions_N_per_m": 4.4, "outer_atoms_move_out_from_slab_middle_A": {"O": {"least": -0.02, "greatest": 0.17}}}, "structure": {"cell": {"a": 6.327, "c": 26.355}, "sites": [["Ca", "6c", 0, 0, 0.3333], ["Hf", "3a", 0, 0, 0], ["Hf", "18f", 0.0016, 0.3725, 0.8859], ["O", "6c", 0, 0, 0.238], ["O", "6c", 0, 0, 0.4263], ["O", "18f", 0.0077, 0.2882, 0.9596], ["O", "18f", 0.0135, 0.2877, 0.1361]], "relaxed_in": "r²SCAN", "starting_structure": "a calculated one from the Materials Project", "slab": {"atoms": 150, "thickness_A": 17.9, "surface_cell": {"a": 9.51, "b": 10.96, "gamma": 78.9}}}, "ground_state": {"method": "r²SCAN", "program": "dft", "energy_above_hull_meV_per_atom": 3, "magnetic_order": "none"}, "notes_on_the_results": {"notes": ["The gap at the face isn't converged with thickness: a thinner slab's is at most 4.50 eV.", "The surface stress isn't converged with thickness: a thinner slab gives 3.2 N/m."]}, "run_times": {"this_property": ["The learned potential PET-OMat, first guess at the structure, which DFT may not use (25 atoms): 11 s on 4 vCPUs (AMD EPYC).", "The learned potential PET-OMat, screening and relaxations of candidate slabs, 4 runs: from 1.7 min (at most 128 atoms, 1 face) to 7.9 min (at most 128 atoms, 13 faces) on 16 vCPUs (AMD EPYC), summing to 15 min.", "r²SCAN relaxation in a fixed cell, 8 runs (cell with vacuum): from 43 s (50 atoms, 9 k-points, 5 steps) to 52 min (150 atoms, 4 k-points, 11 steps) on 16 vCPUs, summing to 97 min.", "r²SCAN single point, 12 runs: from 12 s (50 atoms, 16 k-points, cell with vacuum) to 6.0 min (150 atoms, 6 k-points, cell with vacuum) on 16 vCPUs (AMD EPYC), summing to 19 min.", "r²SCAN single point, 3 runs: from 27 s (50 atoms, 4 k-points, cell with vacuum) to 36 s (25 atoms, 60 k-points) on 4 vCPUs (AMD EPYC), summing to 92 s.", "r²SCAN single point with band energies, 4 runs (cell with vacuum): from 49 s (75 atoms, 16 k-points, bands at 8 k-points) to 14 min (150 atoms, 6 k-points, bands at 14 k-points) on 16 vCPUs (AMD EPYC), summing to 29 min.", "r²SCAN single point with band energies (25 atoms, 25 k-points, bands at 1 k-point): 23 s on 4 vCPUs (Intel Xeon).", "HSE06 single point with band energies (25 atoms, 25 k-points, bands at 2 k-points): 58 s on 16 vCPUs (AMD EPYC).", "HSE06 single point, 3 runs (4 k-points, cell with vacuum): from 31 min (75 atoms) to 1.9 h (100 atoms) on 32 vCPUs, summing to 2.9 h.", "HSE06 single point (50 atoms, 4 k-points, cell with vacuum): 3.2 min on 16 vCPUs (AMD EPYC).", "Together these used 138 vCPU-hours.", "These runs were for 4 cuts of its faces together."]}}